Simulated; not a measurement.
{"formula": "Ba2RhZn", "space_group": "R3m", "property": "optical response and colour of a metal", "method": {"name": "r²SCAN+rVV10", "program": "dft", "known_error": "In our tests on 21 metals, its reflectance near 633 nm missed the measured one by 4 percentage points in the median, but by 19 to 28 in copper, TiN and AuAl₂, and in an earlier test by 38 in VN."}, "notes": ["The spectrum is that of independent particles, without local fields or spin–orbit coupling. The free electrons' damping isn't calculated, but taken as 0.1 eV. The transitions between bands are smeared by 0.1 eV, and their lifetimes, which would smooth peaks and dips, are left out.", "A reflectance is a flat surface's at normal incidence, and the colour is that of its mirror reflection in daylight. They and ε are means over polarisations. The film is free-standing and has that mean ε, and the sunlight is AM1.5G. The sphere is far smaller than the wavelength, and a value for a range is a mean over photon energy. The dip is the lowest clear local minimum from 390 to 750 nm, and its place is only rough.", "These are the figures of the magnetic order that is given, and can change much with that order. The plasma energy and colour can be far off if the moments are false. Local fields would change ε most for light polarised perpendicular to its layers.", "The lowest plasmon is taken as the first energy at which ε₁ rises through zero with an ε₂ under 2, or under 5 if that zero is sharp. The strongest peak of energy loss can lie far higher."], "caution": "The crystal's structure or ground state is in some doubt; see the notes after the results.", "structure": {"cell": {"a": 4.426, "c": 25.045}, "sites": [["Ba", "3a", 0, 0, 0], ["Ba", "3a", 0, 0, 0.1677], ["Rh", "3a", 0, 0, 0.4167], ["Zn", "3a", 0, 0, 0.7506]], "relaxed_in": "r²SCAN+rVV10", "starting_structure": "a calculated one from the Alexandria database"}, "values": {"unscreened_plasma_energy_of_free_electrons_eV": 2.61, "least_unscreened_plasma_energy_over_polarisations_eV": 2.5, "polarisation_of_plasmon_and_onset": "none, as they are those of the mean ε", "lowest_plasmon_eV": 4.83, "interband_onset_eV": null, "width_of_clear_window_above_plasmon_eV": 0.0, "reflectance_percent": {"450 nm": 49, "550 nm": 44, "633 nm": 44, "650 nm": 44}, "permittivity_at_633_nm": {"ε1": 0.96, "ε2": 12}, "dip_in_reflectance": {"wavelength_nm": 570, "reflectance_percent": 43}, "interband_ε2": {"0.5 eV": 43, "0.75 eV": 20, "1 eV": 21, "1.25 eV": 18, "1.5 eV": 15, "2 eV": 12, "3 eV": 7.6, "5 eV": 2.2}, "colour_CIELAB": {"L*": 73, "a*": -3, "b*": -4, "C*": 4}, "sunlight_absorbed_by_an_opaque_piece_percent": 50, "daylight_through_a_10_nm_film_percent": 34, "width_of_hyperbolic_range_eV": 0.0, "absorption_of_a_small_sphere_in_water_um2_per_um3": {"400 to 700 nm": 23, "700 to 1350 nm": 8.7}, "mean_interband_ε2_from_800_to_2500_nm": 21}, "ground_state": {"method": "r²SCAN+rVV10", "program": "dft", "energy_above_hull_meV_per_atom": 0, "magnetic_order": "ferromagnetic", "kind_of_order_is_decided_in_this_method": false}, "notes_on_the_results": {"notes": ["The free electrons' plasma energy is 2.61 eV (2.7 across c and 2.5 along c). The mean ε₁ first rises through zero at 0.89 eV, but with an ε₂ of 22 that is too damped to count as a plasmon. The lowest zero that is sharp, or has little loss, is the plasmon at 4.83 eV. By axis, the lowest plasmons are: 5.44 eV (a zero at 2.01 eV is too damped) across c and 4.64 eV (a zero at 0.80 eV is too damped) along c.", "Up to 8 eV, the mean ε₂ of the transitions between bands has a local peak of 2.7 at 6.2 eV. It is already over 1 at 0.3 eV, the lowest energy that is looked at, so no onset is given. It is over 1 at the plasmon, so no clear window, in which it would stay under 1, opens there.", "At 633 nm, by axis, ε is −0.46 + 13i across c and 3.8 + 10i along c. Depending on the polarisation, it reflects 47% across c and 38% along c, a contrast of 9 points.", "Between 0.5 and 5 eV, a small sphere of it in water absorbs with its most prominent peak at 4.24 eV, where its cross-section for each volume is 164 μm² per μm³ and ε is −2.8 + 2.1i for the polarisation that absorbs most. The sphere's plasmon needs ε₁ near −3.5 and a small ε₂.", "From 0.80 eV to 2.00 eV, ε₁ is negative for one polarisation and positive for another, and that is the widest of several such stretches. But to count as hyperbolic it has to be larger in size than ε₂ in both, and no such range is 0.05 eV wide. Within that stretch it comes nearest at 1.38 eV, where ε is −2.4 + 19i across c and 1.8 + 13i along c.", "The remaining notes are on the crystal's structure and ground state.", "The magnetic order is undecided, since no order with opposed spins was tried. DFT often gives a metal weak moments that the real one lacks, so this one's may not be real."]}, "run_times": {"this_property": ["r²SCAN+rVV10 single point with independent-particle optics (4 atoms, 1,728 k-points, 79 bands, k·p interpolation between the k-points, spin-polarised): 75 s on 16 vCPUs (AMD EPYC)."]}}